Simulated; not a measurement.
{"formula": "Ba2PdAuAl4", "space_group": "Amm2", "property": "plasma frequency and Fermi velocity", "method": {"name": "r²SCAN", "program": "The DFT code and BoltzTraP2 26.3.1", "known_error": "In our tests on 28 metals, its plasma frequencies missed the measured ones by 13% in the median and were mostly too high, most of all in the magnets Fe and FeSn, at 1.7 and 2.6 times the measured."}, "notes": ["BoltzTraP2 interpolated the bands from 484 irreducible k-points. The sums over the Fermi surface are at 300 K, without spin–orbit coupling. The plasma frequency is Drude's, unscreened. All electrons are taken to have one mean free path λ, which isn't calculated. Correlations that make electrons heavier are left out."], "structure": {"cell": {"a": 7.456, "b": 4.303, "c": 12.508}, "sites": [["Ba", "2a", 0, 0, 0], ["Ba", "2b", 0.5, 0, 0.0843], ["Pd", "2a", 0, 0, 0.2655], ["Au", "2b", 0.5, 0, 0.8138], ["Al", "4c", 0.1821, 0, 0.7286], ["Al", "4c", 0.3084, 0, 0.354]], "relaxed_in": "r²SCAN", "starting_structure": "a calculated one from the Open Quantum Materials Database"}, "values": {"plasma_frequency_eV": 3.77, "rms_fermi_velocity_1e5_m_per_s": 5.23, "resistivity_times_mean_free_path_1e-16_ohm_m2": 19.3, "lowest_plasma_frequency_eV": 2.84, "highest_plasma_frequency_eV": 4.38, "resistivity_times_mean_free_path_along_best_axis_1e-16_ohm_m2": 14.7, "resistivity_times_mean_free_path_along_worst_axis_1e-16_ohm_m2": 28.6}, "ground_state": {"method": "r²SCAN", "program": "dft", "energy_above_hull_meV_per_atom": 11, "magnetic_order": "none"}, "notes_on_the_results": {"notes": ["The plasma frequency is 4.38 eV along b, 3.93 along a and 2.84 along c, with a root mean square of 3.77. On their own k-mesh, these sums have 0.50 states per eV and atom at the Fermi level.", "The resistivity times λ is 14.7 × 10⁻¹⁶ Ω m² along b, 19.1 along a and 28.6 along c, with a harmonic mean of 19.3."]}, "run_times": {"this_property": ["r²SCAN single point with band energies (8 atoms, 240 k-points, bands at 83 k-points): 29 s on 4 vCPUs (AMD EPYC).", "r²SCAN single point with band energies, 4 runs (8 atoms, 240 k-points): from 11 s (bands at 192 k-points) to 18 s (bands at 320 k-points) on 16 vCPUs (AMD EPYC), summing to 61 s.", "BoltzTraP2, band interpolation and Boltzmann transport, 3 runs (8 atoms, 5 bands): from 5 s (83 irreducible k-points) to 6 s (484 irreducible k-points) on 4 vCPUs (AMD EPYC), summing to 16 s.", "Together these used 19 vCPU-minutes."]}}